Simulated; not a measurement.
{"formula": "GdCrTeO6", "space_group": "P-31c", "property": "dielectric response", "method": {"name": "r²SCAN+U (U = 1 eV on Cr) finite displacements for the vibrations and the Born charges, by forces and Berry phases, and HSE06 perturbation theory for the electronic permittivity, at 0 K, in its magnetic order and averaged over that order's domains", "program": "dft", "known_error": "In our tests of this method on magnetic insulators in which HSE06 gave a value, most of them with a U, the electronic permittivity was typically 5% from the measured one (12 crystals, whose mean errors reached 10%), and the static one typically 7% (15, many measured at room temperature, whose mean errors reached 21%)."}, "notes": ["Perturbation theory here doesn't take r²SCAN with spin, so the electronic permittivity is HSE06's, on the same structure.", "The indices and the reflectance, at normal incidence, hold well below the gap and above the vibrations, and the polarisability is by Clausius and Mossotti's relation. A single permittivity is a mean over directions, and the single index and the reflectance follow from the mean electronic permittivity. The principal indices are listed lowest first, and the birefringence is their spread.", "Tensors have x along a and y in the plane of a and b, and a Born tensor is that of the atom at its site's listed position, with a row for each direction of the field.", "The listed frequencies are harmonic, at Γ and transverse, with each degenerate set given once. Stability away from Γ wasn't calculated.", "The values leave out spin–orbit coupling.", "The remaining notes are on the crystal's structure and ground state.", "In our tests on oxides, the gap in r²SCAN with a U missed measured ones by 0.5 eV on average, and was about as often too wide as too narrow.", "r²SCAN+U can choose the wrong magnetic order, or give one to a crystal that really has none."], "caution": "The crystal's structure or ground state is in some doubt; see the notes after the results.", "structure": {"cell": {"a": 5.137, "c": 9.899}, "sites": [["Gd", "2b", 0, 0, 0], ["Cr", "2c", "1/3", "2/3", 0.25], ["Te", "2d", "2/3", "1/3", 0.25], ["O", "12i", 0.0089, 0.3684, 0.6418]], "relaxed_in": "r²SCAN+U (U = 1 eV on Cr)", "starting_structure": "a calculated one from the Materials Project"}, "values": {"static_permittivity": 12.6, "electronic_permittivity": 3.82, "ionic_permittivity": 8.73, "refractive_index": 1.96, "principal_refractive_indices": [1.863, 2.001, 2.001], "birefringence": 0.138, "reflectance_below_the_gap": 0.105, "electronic_polarisability_Å3_per_formula_unit": 13.1, "static_permittivity_tensor": [[13.1, 0, 0], [0, 13.1, 0], [0, 0, 11.5]], "electronic_permittivity_tensor": [[4.0, 0, 0], [0, 4.0, 0], [0, 0, 3.47]], "born_charges_e": [{"site": "Gd", "mean": 4.43, "tensor": [[4.12, -0.12, 0], [0.12, 4.12, 0], [0, 0, 5.05]]}, {"site": "Cr", "mean": 2.94, "tensor": [[3.4, 0, 0], [0, 3.4, 0], [0, 0, 2.03]]}, {"site": "Te", "mean": 5.1, "tensor": [[5.63, 0, 0], [0, 5.63, 0], [0, 0, 4.04]]}, {"site": "O", "mean": -2.08, "tensor": [[-2.31, -0.19, 0.42], [-0.12, -2.07, -0.64], [0.39, -0.75, -1.85]]}], "infrared_active_frequencies_cm-1": [102, 135, 141, 217, 219, 281, 330, 375, 468, 499, 527, 575, 606, 659], "permittivity_that_each_adds": [0.13, 2.67, 1.71, 0.08, 0.08, 0.18, 0.81, 0.01, 1.6, 0.44, 0.34, 0.15, 0.36, 0.16], "other_optical_frequencies_cm-1": [103, 140, 177, 215, 255, 317, 339, 346, 370, 381, 482, 507, 549, 587, 592, 599, 674, 709, 714, 738], "highest_polar_longitudinal_frequency_cm-1": 744}, "ground_state": {"method": "r²SCAN+U", "program": "dft", "energy_above_hull_meV_per_atom": 0, "magnetic_order": "antiferromagnetic"}, "notes_on_the_results": {"notes": ["Of the 8.73 that the ions add to the mean permittivity, 2.67 comes from the vibration at 135 cm⁻¹ (kinetic energy 63% Gd, 16% Te and 15% O), 1.71 from that at 141 cm⁻¹ (54% Gd and 34% O) and 1.60 from that at 468 cm⁻¹ (81% O and 17% Cr). The lowest vibration that adds 0.1 or more is at 102 cm⁻¹ (99% Gd), and adds 0.13. The polar vibrations' mean frequency, weighted by what each adds and taken over inverse squares, is 180 cm⁻¹.", "The lowest optical vibration's kinetic energy is 99% Gd, and the highest one's 80% O and 12% Te.", "The structure's symmetry forbids piezoelectricity.", "For comparison, the crystal was relaxed again and calculated wholly in PBEsol, with a U of 2.8 eV on Cr. Its volume there is 0.7% smaller. Its gap on the k-mesh is then 2.47 eV. That gives a mean electronic permittivity of 4.60 and a static one of 13.9, with the lowest vibration at 100 cm⁻¹. That relaxation, and any run in PBEsol with phonons or Berry phases, count in this record's times, but not in its values.", "The remaining notes are on the crystal's structure and ground state.", "Learned potentials relaxed some other structures of this formula and put them higher, and DFT didn't calculate them, so one may still be lower."]}, "run_times": {"this_property": ["r²SCAN+U finite-difference Γ-point phonons with their ground state (36 atoms, 24 k-points, spin-polarised): 20 min on 16 vCPUs (AMD EPYC).", "r²SCAN+U single point with Berry-phase polarisation, 28 runs (36 atoms, 45 k-points, spin-polarised): 19 s to 2.5 min each on 16 vCPUs, summing to 28 min.", "HSE06 single point (36 atoms, 6 k-points, spin-polarised): 36 s on 16 vCPUs (AMD EPYC).", "HSE06 DFPT permittivity and Born charges with their ground state (36 atoms, 6 k-points, further k-points of its own for the field's response, spin-polarised): 7.8 min on 32 vCPUs (Intel Xeon).", "PBEsol+U single point (36 atoms, 24 k-points, spin-polarised): 40 s on 4 vCPUs (AMD EPYC).", "PBEsol+U single point (36 atoms, 90 k-points, spin-polarised): 20 s on 16 vCPUs (AMD EPYC).", "PBEsol+U relaxation (36 atoms, 24 k-points, spin-polarised, 5 steps): 16 s on 16 vCPUs (AMD EPYC).", "PBEsol+U single point with band energies, 2 runs (36 atoms, 90 k-points, spin-polarised): 32 s (bands at 11 k-points) and 43 s (bands at 48 k-points) on 16 vCPUs (AMD EPYC).", "PBEsol+U DFPT Γ-point phonons, permittivity and Born charges with their ground state (36 atoms, 45 k-points, further k-points of its own for the field's response, spin-polarised): 7.0 min on 16 vCPUs (AMD EPYC).", "Together these used 20 vCPU-hours."]}}